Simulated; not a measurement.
{"formula": "TiCrB", "space_group": "C2/m", "property": "relaxed structure and formation energy", "method": {"name": "r²SCAN", "program": "dft", "known_error": "On alloys and other crystals with few anions or none in our tests, it missed measured formation enthalpies by 0.05 eV per atom and volumes by 1.5% on average. Its competing phases and elements may have used any of our builds. Put on one zero, their energies agreed within 0.13 meV per atom in nine of ten, but about one magnetic run in fifty ended in another state."}, "notes": ["A learned potential took the relaxation's first steps, and DFT finished it. No distortion of lower symmetry was looked for, except any that an order of spins or orbitals brings, so the crystal may be unstable against one.", "The hull is built from a list of measured and predicted phases of these elements, in the same method. Most of those were relaxed by a learned potential and then loosely by DFT, which in a few left the potential's cell as it was.", "In our tests the cohesive energies of 22 transition metals missed by 0.4 eV per atom on average, and a compound carries its elements' errors in proportion.", "The states at the Fermi level are averaged over about 0.1 eV.", "Our list of phases has no other structure of this formula, so none was compared.", "r²SCAN puts the magnetic metals Cr, Fe and Co too low in energy beside many of their compounds, so one that has been made can seem unstable, most of all where that element is among its competing phases. In our tests, the formation energies of CoSb, Co₂P, Zr₂Co, HfCo₂, FeGe, FeSi and Cr₃Si lay about 0.1 to 0.2 eV per atom above measured ones, but those of Pt's alloys with Cr or Fe (CrPt₃, FePt, FePt₃ and Fe₃Pt) lay about as far below."], "structure": {"cell": {"a": 8.612, "b": 3.079, "c": 5.964, "beta": 124.3}, "sites": [["Ti", "4i", 0.0844, 0, 0.3298], ["Cr", "4i", 0.3072, 0, 0.9184], ["B", "4i", 0.3819, 0, 0.3493]], "relaxed_in": "r²SCAN", "before_relaxation": {"source": "a calculated one from the Alexandria database", "space_group": "C2/m", "cell": {"a": 8.636, "b": 3.089, "c": 5.981, "beta": 124.27}, "sites": [["Ti", "4i", 0.0851, 0, 0.3312], ["Cr", "4i", 0.3084, 0, 0.9185], ["B", "4i", 0.3824, 0, 0.3497]]}}, "values": {"formation_energy_eV_per_atom": -0.488, "energy_above_hull_meV_per_atom": 107, "cohesive_energy_eV_per_atom": 5.28, "band_gap_eV": 0.0, "states_at_fermi_level_per_eV_per_atom": 0.56, "unenhanced_sommerfeld_coefficient_mJ_per_K2_per_mol_of_atoms": 1.33, "density_g_per_cm3": 5.63, "volume_Å3_per_atom": 10.89, "magnetic_order": "none", "dimensions_of_bonding": 3, "is_polar": false, "nearest_neighbours_Å": {"B–B": 1.8, "Cr–B": 2.15, "Ti–B": 2.34}, "neighbours": {"Ti": "5 B (2 at 2.34, 2 at 2.38 and 1 at 2.50 Å), 6 Cr at 2.64 to 2.90 Å and 6 Ti at 2.85 to 3.34 Å", "Cr": "3 B (2 at 2.15 and 1 at 2.27 Å), 3 Cr (2 at 2.32 and 1 at 2.89 Å) and 6 Ti at 2.64 to 2.90 Å", "B": "1 B at 1.80 Å, 3 Cr (2 at 2.15 and 1 at 2.27 Å) and 5 Ti (2 at 2.34, 2 at 2.38 and 1 at 2.50 Å)"}, "lowest_mixture_of_other_formulas": [{"formula": "TiB", "space_group": "Pnma", "share_of_atoms": 0.667, "formation_energy_eV_per_atom": -0.893, "structure_is_from": "the Materials Project"}, {"formula": "Cr", "share_of_atoms": 0.333}], "energy_above_that_mixture_meV_per_atom": 107}, "notes_on_the_results": {"notes": ["The formation energy is relative to ω-Ti (lower in r²SCAN than its usual form), antiferromagnetic bcc Cr and α-rhombohedral B.", "No lower state came from starting with parallel or opposed spins."]}, "run_times": {"relaxation_and_ground_state": ["The learned potential PET-OMat, first guess at the structure, which DFT may not use (6 atoms): 8 s on 4 vCPUs (AMD EPYC).", "r²SCAN single point, 12 runs (6 atoms): from 7 s (160 k-points, spin-polarised) to 33 s (756 k-points, spin-polarised, light settings) on 4 vCPUs (AMD EPYC), summing to 3.3 min.", "r²SCAN single point, 10 runs (12 atoms, spin-polarised, light settings): from 11 s (405 k-points) to 27 s (320 k-points) on 16 vCPUs (AMD EPYC), summing to 2.9 min.", "r²SCAN relaxation, 5 runs: from 10 s (6 atoms, 640 k-points, 7 steps) to 49 s (12 atoms, 288 k-points, spin-polarised, 9 steps) on 16 vCPUs (AMD EPYC), summing to 2.8 min.", "r²SCAN single point with band energies (6 atoms, 756 k-points, bands at 884 k-points): 9 s on 16 vCPUs (AMD EPYC).", "Together these used 1.8 vCPU-hours."]}}